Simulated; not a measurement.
{"formula": "Cr2(SO4)3", "space_group": "R-3", "property": "relaxed structure and ground state", "method": {"name": "B3LYP", "program": "dft", "in_general": "The crystal is relaxed with density functional theory in a plane-wave PAW code, using B3LYP, a hybrid functional that was fitted to molecules, with a fifth of exact exchange, with spin. DFT starts from a learned potential's guess (PET-MAD or PET-OMat) where that lies near the starting structure, and from the starting structure too where the guess goes far. A few collinear magnetic orders are tried wherever a moment survives, and the relaxation keeps the starting symmetry unless such an order lowers it. All this is at 0 K, for perfectly ordered crystals, without zero-point energy, spin–orbit coupling, a Hubbard U or long-range dispersion forces. Here r²SCAN relaxes each crystal first and searches its magnetic orders. B3LYP then relaxes it again on a coarser k-mesh, and its energy is corrected to the usual mesh by the change that r²SCAN shows between the two. In HSE06, where we tested it, that leaves an error of about 2 meV per atom in an insulator, and up to 20 in a metal. Where both functionals give a crystal no moments and a gap of over 0.15 eV, and r²SCAN shows that the coarser mesh displaces its structure, that is corrected in the same way."}, "structure": {"cell": {"a": 8.272, "c": 22.204}, "sites": [["Cr", "6c", 0, 0, 0.1448], ["Cr", "6c", 0, 0, 0.3493], ["S", "18f", 0.002, 0.2902, 0.7496], ["O", "18f", 0.0127, 0.8076, 0.1936], ["O", "18f", 0.024, 0.2, 0.0901], ["O", "18f", 0.0755, 0.2224, 0.7009], ["O", "18f", 0.0749, 0.2235, 0.4015]], "relaxed_in": "B3LYP", "starting_structure": "a measured one from the Crystallography Open Database", "before_relaxation": {"space_group": "R-3", "cell": {"a": 8.124, "c": 21.944}, "sites": [["Cr", "6c", 0, 0, 0.1439], ["Cr", "6c", 0, 0, 0.3492], ["S", "18f", 0.0023, 0.2908, 0.7493], ["O", "18f", 0.0073, 0.8036, 0.1927], ["O", "18f", 0.0349, 0.2049, 0.0891], ["O", "18f", 0.0824, 0.2252, 0.7009], ["O", "18f", 0.0849, 0.2271, 0.4008]]}}, "values": {"volume_Å3_per_atom": 12.9, "density_g_per_cm3": 2.97, "formation_energy_eV_per_atom": -1.669, "band_gap_eV": 4.83, "least_direct_gap_eV": 4.89, "magnetic_order": "antiferromagnetic", "net_spin_moment_μB_per_formula_unit": 0.0, "largest_atomic_spin_moment_μB": 2.44}, "measured": ["Measured at an unlisted temperature: a = 8.124 Å and c = 21.944 Å (Zeitschrift für Kristallographie 204, 57, 1993; COD 9011500). The relaxed volume is 4.9% larger. In the measured cell, the relaxed fractional coordinates put every atom within 0.08 Å of its measured place."], "notes_on_the_results": {"notes": ["Relaxed Cr₂(SO₄)₃: space group R-3, 34 atoms in the primitive cell, 12.90 Å³ per atom, 2.97 g/cm³", "Neighbours: Cr1 and Cr2 have 6 O at 1.97 to 2.00 Å [CrO₆ octahedron, angles 85 to 96°]. S has 4 O (3 at 1.47 and 1 at 1.48 Å). O1, O2, O3 and O4 have 1 S at 1.47 to 1.48 Å and 1 Cr at 1.97 to 2.00 Å (S–O–Cr 140 to 153°).", "Formation energy: −1.669 eV per atom, from antiferromagnetic bcc Cr (space group Im-3m), orthorhombic S₈ (space group Fddd) and O₂ molecules.", "Magnetism: antiferromagnetic, with no net moment. Spins are opposed in all of the Cr1–Cr2 pairs at 4.54 Å and in all of the Cr2–Cr2 pairs at 4.83 Å. The spins form alternating (012) layers, 2.5 to 3.6 Å apart. The moments within atomic spheres, whose radii are about 0.4 of each atom's shortest bond and so grow with it, are Cr1 ±2.43, Cr2 ±2.44 μB. r²SCAN searched the magnetic orders from 19 collinear starts, and its best with opposed spins was then relaxed in B3LYP, as were parallel spins. In B3LYP it lies 3.6 meV per Cr below them. In r²SCAN itself, the best order with opposed spins lies 3.4 meV per Cr below parallel spins.", "r²SCAN had relaxed the crystal to 12.40 Å³ per atom.", "Band gap (B3LYP): 4.83 eV, indirect, from the zone-boundary point k = (0.5, 0, 0.5) to the zone-boundary point k = (0, 0.5, 1). The least direct gap is 4.89 eV, at a point near k = (0, 0.28, 0.43). On this structure r²SCAN's gap is 2.78 eV, and its least direct gap is 2.82 eV. Here k is in the reciprocal axes of the conventional cell."]}, "run_times": {"this_calculation": ["The learned potential PET-OMat, first guess at the structure, which DFT may not use (34 atoms): 10 s on 4 vCPUs (AMD EPYC).", "r²SCAN single point, 19 runs (spin-polarised): from 4 s (34 atoms, 25 k-points) to 26 s (34 atoms, 98 k-points) on 16 vCPUs, summing to 4.0 min.", "r²SCAN single point, 9 runs (34 atoms, 16 k-points): from 7 s (light settings) to 14 s (spin-polarised) on 4 vCPUs (AMD EPYC), summing to 91 s.", "r²SCAN relaxation (34 atoms, 25 k-points, spin-polarised, 6 steps): 13 s on 16 vCPUs (Intel Xeon).", "B3LYP single point, 2 runs (34 atoms, 16 k-points, spin-polarised): 42 to 78 s each on 16 vCPUs (AMD EPYC).", "PBEsol+U single point, 2 runs (34 atoms, 9 k-points, spin-polarised): 6 to 10 s each on 4 vCPUs (AMD EPYC).", "B3LYP single point, 2 runs (34 atoms, 16 k-points, spin-polarised): 1.9 to 2.1 min each on 16 vCPUs (AMD EPYC).", "B3LYP relaxation, 2 runs (34 atoms, 16 k-points, spin-polarised): 4.0 min (6 steps) and 9.9 min (7 steps) on 16 vCPUs (AMD EPYC).", "r²SCAN single point with band energies, 3 runs (34 atoms, 98 k-points, spin-polarised): from 28 s (bands at 15 k-points) to 89 s (bands at 44 k-points) on 16 vCPUs (AMD EPYC), summing to 2.8 min.", "B3LYP single point with band energies (34 atoms, 16 k-points, bands at 2 k-points, spin-polarised): 91 s on 16 vCPUs (AMD EPYC).", "Together these used 7.7 vCPU-hours."]}}